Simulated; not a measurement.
{"formula": "BeZrTe", "space_group": "Cmmm", "property": "Bader charges", "method": {"name": "r²SCAN+rVV10, with Bader's analysis of the density", "program": "our DFT code", "known_error": "In our tests on over 100 crystals, our DFT code's and VASP's mean charges of an element differed by 0.01 e in the median, and by about 0.3 e at most, in perchlorates, where our DFT code's match a calculation with all the electrons."}, "notes": ["A Bader charge is not an oxidation state: in a salt it's usually smaller, and in an alloy it also counts how the atoms share the space.", "Our own script averages the atoms' charges, and gives any maximum of the density on a bond between two like atoms of a non-metal or metalloid to those atoms.", "Electrons between the atoms, as in an electride, count as an atom's unless the density has a maximum there.", "The values leave out spin–orbit coupling."], "caution": "Some of these results are doubtful; see the notes after them.", "structure": {"cell": {"a": 3.73, "b": 19.313, "c": 3.72}, "sites": [["Be", "4i", 0, 0.2243, 0], ["Zr", "4j", 0, 0.3223, 0.5], ["Te", "4i", 0, 0.1004, 0]], "relaxed_in": "r²SCAN+rVV10", "starting_structure": "a calculated one from the Alexandria database"}, "values": {"mean_charges_e": {"Be": null, "Zr": 1.4, "Te": -1.17}, "mean_basin_volumes_Å3": {"Be": 6.7, "Zr": 15.8, "Te": 40.7}, "electrons_outside_the_atoms_per_formula_unit": null}, "ground_state": {"method": "r²SCAN+rVV10", "program": "our DFT code", "energy_above_hull_meV_per_atom": 37, "magnetic_order": "none"}, "notes_on_the_results": {"notes": ["The density has maxima away from the nuclei, whose 0.79 electrons per formula unit belong to no atom.", "Some are so faint that a small change of the density could remove them. Be has +0.55 e with them and about −0.23 without, so its charge is not settled.", "The basins leave out 6% of the cell, where the density is under 0.001 electrons per bohr³ or belongs to no atom.", "The remaining notes are on the crystal's structure and ground state.", "Another structure of this formula, one built by analogy with a form of BeHfTe, in space group Cmcm, lies 27 meV per atom below the crystal."]}, "run_times": {"this_property": ["Our DFT code, r²SCAN+rVV10 single point with Bader charges (6 atoms, 720 k-points): 46 s on 4 vCPUs (Intel Xeon)."]}}